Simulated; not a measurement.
{"formula": "TaS2", "space_group": "Fmm2", "property": "relaxed structure and formation energy", "method": {"name": "r²SCAN+rVV10", "program": "dft", "known_error": "On layered crystals in our tests, it missed measured formation enthalpies by 0.08 eV per atom and volumes by 1.9% on average. Its competing phases and elements may have used any of our builds. Put on one zero, their energies agreed within 0.13 meV per atom in nine of ten, but about one magnetic run in fifty ended in another state."}, "notes": ["A learned potential took the relaxation's first steps, and DFT finished it. No distortion of lower symmetry was looked for, except any that an order of spins or orbitals brings, so the crystal may be unstable against one.", "The values with spin–orbit coupling rest on a further run, with no atom moved and the spins started along c. All the others leave it out.", "The hull is built from a list of measured and predicted phases of these elements, in the same method. Most of those were relaxed by a learned potential and then loosely by DFT, which in a few left the potential's cell as it was.", "In our tests the cohesive energies of 22 transition metals missed by 0.4 eV per atom on average, and a compound carries its elements' errors in proportion.", "The states at the Fermi level are averaged over about 0.1 eV.", "The formation energy is relative to bcc Ta and orthorhombic S₈.", "The magnetic orders were compared without spin–orbit coupling, which is strong on Ta, and can change which is lowest."], "caution": "Some of these results are doubtful; see the notes after them.", "values": {"formation_energy_eV_per_atom": -1.203, "energy_above_hull_meV_per_atom": 6, "cohesive_energy_eV_per_atom": 6.03, "band_gap_eV": 0.0, "states_at_fermi_level_per_eV_per_atom": 0.57, "unenhanced_sommerfeld_coefficient_mJ_per_K2_per_mol_of_atoms": 1.35, "density_g_per_cm3": 6.82, "volume_Å3_per_atom": 19.9, "magnetic_order": "ferromagnetic", "kind_of_order_is_decided_in_this_method": false, "net_moment_μB_per_formula_unit": 0.69, "formation_energy_with_spin_orbit_eV_per_atom": -1.2, "band_gap_with_spin_orbit_eV": 0.0, "states_at_fermi_level_with_spin_orbit_per_eV_per_atom": 0.57, "dimensions_of_bonding": 2, "is_polar": true, "nearest_neighbours_Å": {"Ta–S": 2.47}, "neighbours": {"Ta": "6 S at 2.47 Å and 6 Ta (4 at 3.32 and 2 at 3.33 Å) [TaS₆ trigonal prism]", "S": "3 Ta at 2.47 Å"}, "lowest_mixture_of_other_formulas": [{"formula": "Ta27S50", "space_group": "P1", "share_of_atoms": 0.828, "formation_energy_eV_per_atom": -1.245, "structure_is_from": "the Materials Project"}, {"formula": "TaS3", "space_group": "P2_1/m", "share_of_atoms": 0.172, "formation_energy_eV_per_atom": -0.964, "structure_is_from": "the Materials Project"}], "energy_above_that_mixture_meV_per_atom": -7}, "measured": ["Measured on TaS2 (1T, P-3m1): Sommerfeld coefficient 0.9 mJ/(K²·mol of atoms) (quenched with excess S; low-temperature points deviate upward, low-temperature heat capacity).", "Measured on TaS2 (1T, P-3m1): Sommerfeld coefficient 0.467 mJ/(K²·mol of atoms) (powder, quenched; linear fit, large low-T deviation, may include impurity contribution, low-temperature heat capacity).", "Measured on TaS2 (phase not stated): cohesive energy 5.87 eV per atom.", "Measured on TaS2 (β, hexagonal): density 7.05 g/cm³.", "Measured on TaS2 (phase not stated): density 6.86 g/cm³.", "Measured on TaS2 (hexagonal): density 6.86 g/cm³ (298 K).", "Measured on TaS2 (phase not stated): formation enthalpy -84.6 kcal/mol (298 K).", "Measured on TaS2 (P63/mmc): formation enthalpy -354 kJ/mol (powder, Kubaschewski's thermochemical tables).", "Measured on TaS2 (phase not stated): formation enthalpy -354 kJ/mol (298.15 K).", "Measured on TaS2 (P63/mmc): volume 19.18 Å³/atom (diffraction)."], "structure": {"cell": {"a": 3.333, "b": 12.461, "c": 5.749}, "sites": [["Ta", "4a", 0, 0, 0], ["S", "8c", 0, 0.1249, 0.334]], "relaxed_in": "r²SCAN+rVV10", "before_relaxation": {"source": "a calculated one from the Open Quantum Materials Database", "space_group": "Fmm2", "cell": {"a": 3.334, "b": 13.657, "c": 5.777}, "sites": [["Ta", "4a", 0, 0, 0], ["S", "8c", 0, 0.1145, 0.3332]]}}, "notes_on_the_results": {"notes": ["Through its 6 S, Ta shares edges with 6 Ta.", "The strongest bonds, judged by their lengths, form layers, and the shortest contact between those is S–S at 3.54 Å.", "The crystal lies 6 meV per atom above another structure of this formula, a measured one (COD 9007815) in space group P6_3/mmc. That structure has a formation energy of −1.209 eV per atom and 19.5 Å³ per atom, and is listed with 6 atoms in its primitive cell. On its own mesh of k-points, that structure's gap is zero in r²SCAN+rVV10 (a full calculation may find another magnetic order, and a gap that differs by about 1 eV).", "The magnetic order is undecided, since the lowest states are too close to rank with confidence. DFT often gives a metal weak moments that the real one lacks, so this one's may not be real."]}, "run_times": {"relaxation_and_ground_state": ["The learned potential PET-MAD, first guess at the structure, which DFT may not use (3 atoms): 11 s on 4 vCPUs (AMD EPYC).", "r²SCAN+rVV10 single point, 13 runs: from 6 s (3 atoms, 147 k-points, spin-polarised) to 17 s (6 atoms, 324 k-points, spin-polarised, light settings) on 4 vCPUs (AMD EPYC), summing to 2.7 min.", "r²SCAN+rVV10 single point, 3 runs (spin-polarised, light settings): from 8 s (6 atoms, 324 k-points) to 32 s (12 atoms, 192 k-points) on 16 vCPUs (AMD EPYC), summing to 49 s.", "r²SCAN+rVV10 relaxation, 4 runs (spin-polarised): from 21 s (3 atoms, 588 k-points, 7 steps) to 41 s (3 atoms, 4,000 k-points, 6 steps) on 16 vCPUs (AMD EPYC), summing to 1.8 min.", "r²SCAN+rVV10 single point with band energies, 3 runs (3 atoms, 4,000 k-points, spin-polarised): from 14 s (bands at 30 k-points) to 30 s (bands at 577 k-points) on 16 vCPUs, summing to 64 s.", "r²SCAN+rVV10 single point with density of states (3 atoms, 2,500 k-points, spin-polarised): 20 s on 16 vCPUs (AMD EPYC).", "r²SCAN+rVV10+SOC single point with density of states (3 atoms, 2,500 k-points): 40 s on 16 vCPUs (AMD EPYC).", "Together these used 87 vCPU-minutes."]}}